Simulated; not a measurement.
{"formula": "Y2Be2FeSi2O10", "space_group": "P2_1/c", "property": "effective masses", "method": {"name": "r²SCAN+U without spin–orbit coupling or phonons, as the bare bands' conductivity masses, averaged over each edge's carriers at 300 K", "program": "The DFT code and BoltzTraP2 26.3.1"}, "notes": ["A carrier's mass is the harmonic mean over directions.", "The distance to the next band is the least at one k-point, among the states within 0.1 eV of the edge.", "The moments are held in their order, which a real crystal may have lost at 300 K. Another order, even of nearly the same energy, can halve or double a heavy mass.", "Values are capped at 50 mₑ. A heavier mass is only rough, and the interpolation's noise can make it far too light.", "These masses can depend strongly on the U, and with the same U two codes differed by a quarter in one of our tests. Real carriers in such a crystal may hop as small polarons, which are left out.", "Coordinates of k are in the reciprocal axes of the conventional cell.", "The remaining notes are on the crystal's structure and ground state.", "In our tests on oxides, the gap in r²SCAN with a U missed measured ones by 0.5 eV on average, and was about as often too wide as too narrow.", "r²SCAN+U can choose the wrong magnetic order, or give one to a crystal that really has none."], "caution": "Some of these results are doubtful; see the notes after them.", "structure": {"cell": {"a": 4.747, "b": 7.499, "c": 9.944, "beta": 90.61}, "sites": [["Y", "4e", 0.0011, 0.1071, 0.6714], ["Be", "4e", 0.4648, 0.5867, 0.3346], ["Fe", "2a", 0, 0, 0], ["Si", "4e", 0.4814, 0.2201, 0.4222], ["O", "4e", 0.2013, 0.0874, 0.1674], ["O", "4e", 0.2389, 0.0851, 0.4706], ["O", "4e", 0.3079, 0.6521, 0.1954], ["O", "4e", 0.3143, 0.1073, 0.8579], ["O", "4e", 0.324, 0.7133, 0.4506]], "relaxed_in": "r²SCAN+U (U = 2.5 eV on Fe)", "starting_structure": "a calculated one from the Materials Project"}, "values": {"electron_mass_mₑ": 20, "electron_masses_by_direction_mₑ": {"at 19° from c": 13, "at 19° from the normal to the bc plane": 24, "along b": 35}, "electron_density_of_states_mass_mₑ": 6.6, "effective_density_of_conduction_states_at_300_K_per_cm3": 4.3e+20, "conduction_bottom_at": "Γ", "distance_to_the_next_conduction_band_of_its_spin_eV": 0.03, "hole_mass_mₑ": "over 50", "hole_masses_by_direction_mₑ": {"along b": "over 50", "at 2° from the normal to the bc plane": "over 50", "at 2° from c": "over 50"}, "hole_density_of_states_mass_mₑ": 25, "effective_density_of_valence_states_at_300_K_per_cm3": 3.1e+21, "valence_top_at": "zone-boundary point k = (0.5, 0, 0)", "distance_to_the_next_valence_band_of_its_spin_eV": 0.61}, "ground_state": {"method": "r²SCAN+U", "program": "dft", "energy_above_hull_meV_per_atom": 0, "magnetic_order": "antiferromagnetic", "kind_of_order_is_decided_in_this_method": false}, "notes_on_the_results": {"notes": ["Holes, whose edge lies at the zone-boundary point k = (0.5, 0, 0): 60 mₑ along b, 690 at 2° from the normal to the bc plane and 2700 at 2° from c, with a harmonic mean of 160. Their density-of-states mass, with all bands and valleys, is 24.9 mₑ. At the edge's own wavevector, the next band of its spin lies 0.67 eV lower. Among the states within 0.1 eV of the edge, that vertical distance falls to about 0.61 eV.", "The remaining notes are on the crystal's structure and ground state.", "The magnetic order is undecided, since the lowest states are too close to rank with confidence.", "The gap depends on the order: in r²SCAN+U and on the same k-points, another state, with a net moment of 4.0 μB per formula unit, has a gap that is 0.09 eV narrower."], "on_the_method": {"known_error": "We have no test on magnets or on bands as narrow as its electrons' and holes', whose masses depend strongly on the functional and the U, and whose real carriers often hop as small polarons."}}, "run_times": {"this_property": ["r²SCAN+U single point with band energies, 5 runs (34 atoms, 108 k-points, spin-polarised): from 48 s (bands at 43 k-points) to 2.5 min (bands at 320 k-points) on 16 vCPUs (AMD EPYC), summing to 7.8 min.", "BoltzTraP2, band interpolation and Boltzmann transport (34 atoms, 8 bands, 267 irreducible k-points): 6 s on 4 vCPUs (Intel Xeon).", "Together these used 2.1 vCPU-hours."]}}